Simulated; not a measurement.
{"formula": "ZnScRhO4", "space_group": "Imma", "property": "electric field gradients and quadrupole couplings", "method": {"name": "r²SCAN", "program": "dft", "known_error": "In our tests on 74 crystals, 83 quadrupole couplings of various elements lay typically 10% from the measured ones, and within 25% four times in five, though small ones can be far off."}, "notes": ["The gradients are for atoms at rest. Vzz is the tensor's principal value of largest size. A coupling is the size of eQVzz/h, for the isotope's tabulated quadrupole moment Q (Stone, IAEA, INDC(NDS)-0833, 2021). A site's number counts its element's sites in the structure's order.", "The remaining notes are on the crystal's structure and ground state.", "The gap of an oxide of Zn, Cd, In or tetravalent Sn in r²SCAN is often half the real one."], "caution": "Some of these results are doubtful; see the notes after them.", "values": {"sites": {"Zn": {"Vzz_1e21_V_per_m2": -2.59, "asymmetry": 0.84, "isotope": "67Zn", "quadrupole_coupling_size_MHz": 7.65, "highest_NQR_line_MHz": 2.08}, "Sc": {"Vzz_1e21_V_per_m2": 1.35, "asymmetry": 0.88, "Vzz_axis": "at 85° to its shortest bond (to O)", "isotope": "45Sc", "quadrupole_coupling_size_MHz": 7.17, "highest_NQR_line_MHz": 1.41}, "Rh": {"Vzz_1e21_V_per_m2": -2.53, "asymmetry": 0.05}, "O1": {"Vzz_1e21_V_per_m2": -9.08, "asymmetry": 0.06, "isotope": "17O", "quadrupole_coupling_size_MHz": 5.62, "highest_NQR_line_MHz": 1.69}, "O2": {"Vzz_1e21_V_per_m2": 7.78, "asymmetry": 0.69, "isotope": "17O", "quadrupole_coupling_size_MHz": 4.82, "highest_NQR_line_MHz": 1.34}}}, "structure": {"cell": {"a": 6.128, "b": 6.156, "c": 8.406}, "sites": [["Zn", "4e", 0, 0.25, 0.6168], ["Sc", "4a", 0, 0, 0], ["Rh", "4c", 0.25, 0.25, 0.25], ["O", "8h", 0, 0.0238, 0.2514], ["O", "8i", 0.2301, 0.25, 0.0042]], "relaxed_in": "r²SCAN", "starting_structure": "a calculated one from the Alexandria database"}, "ground_state": {"method": "r²SCAN", "program": "dft", "energy_above_hull_meV_per_atom": 5, "magnetic_order": "none"}, "notes_on_the_results": {"notes": ["Where the asymmetry is near 1, Vzz's sign and axis say little."]}, "run_times": {"this_property": ["r²SCAN single point with electric field gradients (14 atoms, 6×6×6 k-mesh): 10 s on 4 vCPUs (AMD EPYC)."]}}